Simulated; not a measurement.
{"material": "amorphous As₁₄Sn₁₁Te₇₅", "nominal_atomic_percent": {"As": 14.0, "Sn": 11.0, "Te": 75.0}, "how_its_cells_were_made": "A learned potential (a NEP) cooled 6 melts of about 100 atoms (starting temperature 1200 K) at 0.7 K/ps, under 0.3 GPa, and another, PET-MAD, annealed them. VASP, in r²SCAN+rVV10 without spin, then relaxed each glass's atoms and volume at 0 K. The melts were cooled under a load, which was chosen to bring six trial glasses near their measured densities. So fast a quench leaves more disorder than a real glass has, and the composition may really crystallise or unmix.", "cell": "Number 5 of 6. One cell's values scatter about the glass's.", "atoms_in_the_cell": {"As": 14, "Sn": 11, "Te": 75}, "structure": {"method": "A learned potential's quench, last relaxed in r²SCAN+rVV10 by our DFT code.", "cubic_cell_side_angstrom": 15.119, "positions_angstrom": {"As": [[0.35, 11.4, 14.69], [13.14, 5.76, 3.08], [0.32, 8.07, 12.8], [3.88, 14.74, 11.5], [11.9, 12.47, 9.15], [3.99, 2.8, 13.96], [10.92, 3.11, 10.55], [9.56, 12.39, 10.28], [5.5, 5.86, 3.1], [3.69, 8.8, 4.78], [6.35, 5.37, 0.82], [11.23, 6.72, 1.79], [0.2, 14.46, 5.62], [2.26, 8.84, 11.49]], "Sn": [[13.01, 5.5, 7.22], [10.09, 8.64, 9.87], [7.13, 7.16, 6.64], [2.21, 12.13, 8.61], [1.15, 5.31, 0.87], [12.77, 5.03, 13.76], [3.05, 12.27, 4.9], [10.5, 1.52, 7.01], [4.17, 0.28, 7.41], [4.67, 8.83, 8.58], [7.12, 2.16, 9.23]], "Te": [[5.18, 14.48, 13.83], [0.3, 7.94, 1.94], [4.12, 2.1, 2.13], [13.56, 13.81, 10.64], [4.72, 12.03, 7.22], [12.73, 2.91, 8.52], [8.82, 10.81, 8.32], [11.78, 1.06, 14.21], [3.14, 12.11, 11.43], [8.74, 6.25, 12.78], [14.47, 10.55, 12.42], [1.8, 9.3, 8.36], [4.74, 3.08, 7.9], [9.03, 11.41, 1.2], [14.06, 6.84, 9.68], [0.47, 5.06, 5.66], [4.1, 5.37, 14.53], [0.77, 5.05, 13.1], [7.73, 14.14, 12.45], [12.69, 1.84, 4.22], [4.76, 8.27, 2.41], [10.24, 1.6, 2.44], [13.73, 3.87, 1.36], [6.17, 11.9, 1.84], [1.41, 2.36, 14.23], [6.56, 0.14, 5.05], [5.66, 11.12, 14.3], [6.93, 3.57, 11.72], [1.57, 14.94, 8.8], [11.74, 6.48, 11.19], [2.16, 5.49, 8.79], [5.42, 10.54, 10.97], [8.71, 3.95, 7.45], [2.61, 4.15, 3.16], [10.41, 10.75, 12.08], [8.08, 5.96, 3.99], [12.32, 9.25, 6.47], [9.16, 8.49, 14.51], [11.47, 4.39, 4.73], [10.55, 7.23, 7.16], [8.12, 14.9, 2.68], [9.01, 2.16, 13.22], [4.25, 6.58, 6.08], [9.29, 13.84, 14.92], [1.25, 3.31, 10.25], [12.98, 2.27, 12.06], [2.36, 14.77, 0.18], [1.1, 8.23, 4.53], [0.46, 11.83, 5.97], [9.85, 0.8, 9.81], [7.27, 9.83, 5.4], [7.45, 3.35, 4.92], [14.96, 2.43, 6.09], [13.07, 10.0, 9.07], [8.18, 13.6, 6.82], [10.27, 13.09, 5.06], [3.97, 2.93, 11.26], [3.8, 6.78, 10.7], [12.27, 13.84, 6.85], [13.49, 10.94, 1.36], [8.23, 8.98, 2.95], [14.67, 14.71, 2.99], [2.48, 8.74, 14.12], [0.08, 13.92, 14.04], [11.04, 8.85, 3.36], [6.77, 2.88, 1.68], [6.34, 8.45, 14.42], [2.62, 0.01, 4.75], [12.4, 13.36, 2.17], [5.97, 14.49, 9.89], [3.14, 11.48, 2.29], [9.99, 4.29, 14.8], [7.51, 7.62, 10.48], [12.52, 7.76, 14.89], [11.64, 13.47, 12.91]]}}, "density": {"method": "The volume that VASP's r²SCAN+rVV10 gave after the learned potential's quench.", "known_error": "It was about 4% under the measured density in 32 chalcogenide glasses and films.", "g_per_cm3": 5.73}, "thermal_conductivity": {"method": "Calculated by the harmonic theory of Allen and Feldman, in r²SCAN+rVV10 without spin, by our plane-wave PAW DFT code. That relaxed the cell's atoms again at its volume, to 0.003 eV/Å, and found its force constants by perturbation theory, at 300 eV and Γ. They were interpolated to 4×4×4 wavevectors. The long-ranged forces of the Born charges are left out in this cell, where the filled and empty levels at that k-point, which may be a defect's, lie within 0.5 eV, and the levels there are smeared by 0.05 eV. A mode's diffusivity sums its couplings to the others by the heat flux, and we gave that sum's delta function a Gaussian's standard deviation of 0.26 meV, which is four spacings of the lower half of the modes. The modes have Bose–Einstein statistics, and the structure is frozen at every temperature. Anharmonicity, the long free paths of sound waves, any electrons' heat and a film's interfaces are left out.", "known_error": "It usually reads low, and it failed its check on changes. For about 35 chalcogenide glasses and films at room temperature, it gave a median of about 0.75 of the measured value, and 0.6 to 1.15 for eight in ten. Most bulk selenides read about 0.7, as did Ge₂Sb₂Te₅, the best-measured film, while one laboratory's films and two Te-rich glasses mostly read high. It followed the changes among bulk Ge–Ga–Se glasses, but among like tellurides it did worse than assuming none. Other temperatures are unchecked, and many such glasses soften or crystallise below 600 K.", "cautions": ["Some of these results are doubtful; see the notes after them."], "at_300_k_w_per_m_k": 0.15, "along_x_y_and_z_at_300_k_w_per_m_k": [0.129, 0.162, 0.158], "by_temperature_w_per_m_k": {"100 K": 0.142, "150 K": 0.147, "200 K": 0.148, "250 K": 0.149, "300 K": 0.15, "400 K": 0.15, "500 K": 0.151, "600 K": 0.151}, "notes_on_the_results": {"cautions": ["In this cell, some interpolated modes away from Γ are imaginary, and are left out."]}}, "run_times": ["r²SCAN+rVV10 relaxation, perturbation theory and Allen–Feldman sums in our DFT code (100 atoms): 3,123 s on 16 vCPUs (AMD EPYC)."]}